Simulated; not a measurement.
{"formula": "K8AuI3Br4", "space_group": "R-3m", "property": "orbital make-up of the electronic states", "method": {"name": "r²SCAN+rVV10, with Löwdin's projections of the states", "program": "our DFT code", "known_error": "In our tests on 61 crystals, our DFT code and VASP agreed within 0.05 eV on a centre and 1 point on a share nine times in ten, but another choice of orbitals often changes a share by 10 to 60% of itself, and typically moves a centre by 0.1 eV, or by 0.3 for an early metal's d and 0.7 for a metal's p."}, "notes": ["Our DFT code projects the states on free atoms' orbitals, made orthogonal by Löwdin's method, and our own script averages over energy, so counts and shares are approximate.", "A shell's centre is the mean energy of the middle 80% of its filled states, over all its element's atoms, and its marks are the means around their 10% and 90% points. Its count includes its share of the bonds, so a formally empty shell has one too.", "Energies are from the valence-band top, and states are counted down to −12 eV, or −17 for K 3p, I 5p and Br 4p. A shell may have gaps between its marks, so its centre is a mean and needn't be a level. Weight in a distant band can pull a mark far out, and the centre too.", "The shares of the highest filled and the lowest empty state are means over any states that are degenerate with them. Those within 0.3 eV can differ, since a flatter band nearby can outweigh that state.", "These states are calculated without spin–orbit coupling, which would split Au 5d, Br 4p and I 5p.", "The remaining notes are on the crystal's structure and ground state.", "In our tests on compounds of Rh, Ir, Pd, Pt or Au with oxygen or a halogen, the gap in r²SCAN+rVV10 was typically 30 to 50% narrower than HSE06's, which may itself be too wide.", "With spin–orbit coupling a gap in r²SCAN+rVV10 is usually too narrow, so it needn't be nearer the real one than the gap without."], "caution": "Some of these results are doubtful; see the notes after them.", "structure": {"cell": {"a": 9.493, "c": 23.388}, "sites": [["K", "6c", 0, 0, 0.2438], ["K", "18h", 0.1638, 0.8362, 0.0879], ["Au", "3a", 0, 0, 0], ["I", "9e", 0.5, 0, 0], ["Br", "3b", 0, 0, 0.5], ["Br", "9d", 0.5, 0, 0.5]], "relaxed_in": "r²SCAN+rVV10", "starting_structure": "a calculated one from the Alexandria database"}, "values": {"filled_shells": {"K 3p": {"electrons_per_atom": 6.0, "centre_eV": -12.53, "lower_mark_eV": -12.6, "upper_mark_eV": -12.4}, "Au 5d": {"electrons_per_atom": 10.0, "centre_eV": -0.87, "lower_mark_eV": -1.0, "upper_mark_eV": -0.7}, "I 5p": {"electrons_per_atom": 5.7, "centre_eV": -0.94, "lower_mark_eV": -1.5, "upper_mark_eV": -0.5}, "Br 4p": {"electrons_per_atom": 5.8, "centre_eV": -1.59, "lower_mark_eV": -1.9, "upper_mark_eV": -1.2}}, "shares_within_0.3_eV_of_the_valence_band_top_percent": {"I 5p": 15, "Br 4p": 3, "Au 5d": 1, "the rest": 80}, "shares_within_0.3_eV_of_the_conduction_band_bottom_percent": {"Br 4p": 2, "I 5p": 2, "the rest": 96}, "shares_of_the_highest_filled_state_percent": {"I 5p": 18, "Br 4p": 2, "Au 5d": 1, "the rest": 78}, "shares_of_the_lowest_empty_state_percent": {"I 5p": 4, "the rest": 96}}, "ground_state": {"method": "r²SCAN+rVV10", "program": "our DFT code", "energy_above_hull_meV_per_atom": 25, "magnetic_order": "none"}, "notes_on_the_results": {"notes": ["The highest energy at which K 3p holds most of the states is −12.37 eV, and the next band begins 1.35 eV above that.", "The rest of the states lies in shells that aren't named, such as most elements' outer s, or in no orbital, as between the atoms. At the valence-band top and conduction-band bottom it is so large that the named shells are a poor description. Most metals' empty p shells aren't projected on, so their neighbours' counts and shares take in part of that weight."]}, "run_times": {"this_property": ["Our DFT code, r²SCAN+rVV10 single point with density of states (16 atoms, 4×4×4 k-mesh, 7×7×7 k-mesh for the density of states): 35 s on 16 vCPUs (Intel Xeon)."]}}